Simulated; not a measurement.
{"formula": "Fr2PbCl6", "space_group": "Fm-3m", "property": "relaxed structure and formation energy", "method": {"name": "r²SCAN+rVV10", "program": "dft", "known_error": "On compounds with a large volume per atom in our tests, it missed measured formation enthalpies by 0.06 eV per atom and volumes by 1.7% on average."}, "notes": ["A learned potential took the relaxation's first steps, and DFT finished it. No distortion of lower symmetry was looked for, except any that an order of spins or orbitals brings, so the crystal may be unstable against one.", "The values with spin–orbit coupling rest on a further run, with no atom moved. All the others leave it out. In our tests on four compounds of Pb, formation energies lay 0.12 eV per atom below measured enthalpies on average without the coupling, and 0.03 below with it.", "The hull is built from a list of measured and predicted phases of these elements, in the same method. Most of those were relaxed by a learned potential and then loosely by DFT, which in a few left the potential's cell as it was.", "The formation energy is relative to bcc Fr (a calculated form, as the solid has never been made), fcc Pb and Cl₂ molecules.", "Our list of phases has no other structure of this formula, so none was compared.", "Nearly all the compounds of Fr from which the hull is built are copies of like elements' compounds, so a missing competing phase is likelier than usual.", "Francium has no stable isotope, so this crystal is radioactive.", "The gap of a halide in r²SCAN+rVV10 is typically 25 to 35% too narrow, by our tests."], "structure": {"cell": {"a": 10.496}, "sites": [["Fr", "8c", 0.25, 0.25, 0.25], ["Pb", "4a", 0, 0, 0], ["Cl", "24e", 0.2426, 0, 0]], "relaxed_in": "r²SCAN+rVV10", "before_relaxation": {"source": "a guess, made by putting other elements into another crystal's structure, with its cell estimated from like compounds, by learned potentials and a fit to DFT's volumes", "space_group": "Fm-3m", "cell": {"a": 10.677}, "sites": [["Fr", "8c", 0.25, 0.25, 0.25], ["Pb", "4a", 0, 0, 0], ["Cl", "24e", 0.2413, 0, 0]]}}, "values": {"formation_energy_eV_per_atom": -1.66, "energy_above_hull_meV_per_atom": 0, "band_gap_eV": 1.67, "gap_is_direct": true, "least_direct_gap_eV": 1.67, "density_g_per_cm3": 4.97, "volume_Å3_per_atom": 32.12, "magnetic_order": "none", "formation_energy_with_spin_orbit_eV_per_atom": -1.635, "band_gap_with_spin_orbit_eV": 1.67, "least_direct_gap_with_spin_orbit_eV": 1.67, "dimensions_of_bonding": 3, "is_polar": false, "nearest_neighbours_Å": {"Pb–Cl": 2.55, "Fr–Cl": 3.71}, "neighbours": {"Fr": "12 Cl at 3.71 Å [FrCl₁₂ cuboctahedron]", "Pb": "6 Cl at 2.55 Å [PbCl₆ octahedron]", "Cl": "1 Pb at 2.55 Å and 4 Fr at 3.71 Å"}, "lowest_mixture_of_other_formulas": [{"formula": "Fr3Pb2Cl9", "space_group": "P-3m1", "share_of_atoms": 0.778, "formation_energy_eV_per_atom": -1.683, "structure_is_by_analogy": true}, {"formula": "FrCl3", "space_group": "Pnma", "share_of_atoms": 0.222, "formation_energy_eV_per_atom": -1.294, "structure_is_by_analogy": true}], "energy_above_that_mixture_meV_per_atom": -62}, "notes_on_the_results": {"notes": ["The relaxed crystal is itself among the listed phases, one built by analogy with a form of Cs₂PbCl₆.", "No moments survive from a start with parallel spins.", "The band gap is direct, at Γ."]}, "run_times": {"relaxation_and_ground_state": ["The learned potential PET-MAD, first guess at the structure, which DFT may not use (9 atoms): 10 s on 4 vCPUs (Intel Xeon).", "r²SCAN+rVV10 single point, 3 runs (9 atoms): from 19 s (5×5×5 k-mesh) to 49 s (3×3×3 k-mesh, spin-polarised) on 4 vCPUs (Intel Xeon), summing to 94 s.", "r²SCAN+rVV10 relaxation (9 atoms, 3×3×3 k-mesh, 4 steps): 57 s on 4 vCPUs (Intel Xeon).", "r²SCAN+rVV10 single point with band energies, 2 runs (9 atoms, 3×3×3 k-mesh): 21 s (bands at 20 k-points) and 21 s (bands at 2 k-points) on 4 vCPUs (Intel Xeon).", "r²SCAN+rVV10+SOC single point with band energies (9 atoms, 3×3×3 k-mesh, bands at 6 k-points): 57 s on 4 vCPUs (AMD EPYC).", "Together these used 17 vCPU-minutes."]}}